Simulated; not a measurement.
{"formula": "SrSnSeS", "space_group": "Pmm2", "property": "Seebeck coefficient against doping and temperature", "of": {"carriers": "holes"}, "method": {"name": "Boltzmann equation at a constant relaxation time, on HSE06's bands with spin–orbit coupling, as our own script fitted them to its levels and r²SCAN's", "program": "The DFT code and BoltzTraP2 26.3.1", "known_error": "In our tests on 16 doped crystals with gaps under 1 eV in r²SCAN, it missed 66 measured coefficients by 20 μV/K in the median, and nine in ten by under 70."}, "notes": ["BoltzTraP2 interpolated the bands from 439 k-points that symmetry leaves distinct, and misses further points near the edges by about 1 meV.", "The undoped values hang on the gap, and the coefficient above all on the assumption that electrons and holes have the same relaxation time. At 300 K they hold only for a perfect crystal, since a real one's defects can outnumber so few carriers.", "Each mass is that of one parabolic band with as many holes and the same conductivity or Seebeck coefficient. Those are of the holes alone, and count the undoped crystal's own among them.", "The values without an axis are for grains of all orientations side by side.", "While one sign of carrier conducts, the coefficient depends on how the relaxation time changes with energy, and not on its length. The second set of values has scattering in proportion to the density of states, which in doped crystals missed measurements by more, nearly always falling short, and sometimes had the wrong sign.", "Doping only moves the Fermi level in the static crystal's bands, which is crude at 10²¹ per cm³. Phonon drag and polarons are left out, and whether the crystal can be so doped or so heated isn't calculated.", "The remaining notes are on the crystal's structure and ground state.", "With spin–orbit coupling a gap in r²SCAN+rVV10 is usually too narrow, so it needn't be nearer the real one than the gap without."], "caution": "Some of these results are doubtful; see the notes after them.", "structure": {"cell": {"a": 4.229, "b": 5.996, "c": 4.424}, "sites": [["Sr", "1a", 0, 0, 0], ["Sn", "1d", 0.5, 0.5, 0.464], ["Se", "1c", 0.5, 0, 0.4959], ["S", "1b", 0, 0.5, 0.0785]], "relaxed_in": "r²SCAN+rVV10", "starting_structure": "a calculated one from the Alexandria database"}, "values": {"net_doping_per_cm3": [1e+18, 1e+19, 1e+20, 1e+21], "seebeck_coefficient_microvolt_per_K": {"300 K": [312, 140, 52, null], "600 K": [413, 236, 108, null], "900 K": [252, 306, 163, null]}, "seebeck_coefficient_with_scattering_by_density_of_states_microvolt_per_K": {"300 K": [253, 86, 12, null], "600 K": [335, 158, 32, null], "900 K": [175, 205, 60, null]}, "seebeck_coefficient_by_axis_microvolt_per_K": {"a": {"300 K": [322, 154, 53, null], "600 K": [415, 249, 106, null], "900 K": [71, 300, 154, null]}, "b": {"300 K": [317, 142, 55, null], "600 K": [426, 243, 115, null], "900 K": [414, 321, 174, null]}, "c": {"300 K": [299, 125, 41, null], "600 K": [378, 212, 85, null], "900 K": [59, 263, 130, null]}}, "conductivity_over_relaxation_time_1e18_per_ohm_m_s": {"300 K": [0.17, 1.6, 13, null], "600 K": [0.16, 1.5, 13, null], "900 K": [0.28, 1.4, 12, null]}, "conductivity_over_relaxation_time_by_axis_1e18_per_ohm_m_s": {"a": {"300 K": [0.065, 0.65, 6.3, null], "600 K": [0.067, 0.65, 6.0, null], "900 K": [0.16, 0.62, 5.4, null]}, "b": {"300 K": [0.3, 3.0, 26, null], "600 K": [0.29, 2.8, 25, null], "900 K": [0.46, 2.6, 24, null]}, "c": {"300 K": [0.14, 1.2, 7.2, null], "600 K": [0.11, 1.0, 6.7, null], "900 K": [0.23, 0.84, 6.0, null]}}, "undoped_seebeck_coefficient_microvolt_per_K": {"300 K": 186, "600 K": 119, "900 K": 96}, "undoped_seebeck_coefficient_with_scattering_by_density_of_states_microvolt_per_K": {"300 K": 265, "600 K": 106, "900 K": 50}, "undoped_seebeck_coefficient_by_axis_microvolt_per_K": {"a": {"300 K": -218, "600 K": -133, "900 K": -125}, "b": {"300 K": 687, "600 K": 446, "900 K": 374}, "c": {"300 K": -151, "600 K": -121, "900 K": -118}}, "undoped_conductivity_over_relaxation_time_1e18_per_ohm_m_s": {"300 K": 0.00011, "600 K": 0.028, "900 K": 0.24}, "undoped_conductivity_over_relaxation_time_by_axis_1e18_per_ohm_m_s": {"a": {"300 K": 6.1e-05, "600 K": 0.018, "900 K": 0.16}, "b": {"300 K": 0.00013, "600 K": 0.036, "900 K": 0.31}, "c": {"300 K": 0.00013, "600 K": 0.03, "900 K": 0.23}}, "undoped_carriers_of_each_sign_per_cm3": {"300 K": 370000000000000.0, "600 K": 1.1e+17, "900 K": 1e+18}, "fermi_level_below_the_valence_band_top_eV": {"300 K": [-0.02, 0.06, 0.24, null], "600 K": [-0.11, 0.02, 0.22, null], "900 K": [-0.2, -0.05, 0.19, null]}, "conductivity_mass_in_electron_masses": {"300 K": [0.17, 0.17, 0.22, null], "600 K": [0.18, 0.19, 0.22, null], "900 K": [0.21, 0.21, 0.24, null]}, "seebeck_mass_in_electron_masses": {"300 K": [0.24, 0.26, 0.38, null], "600 K": [0.29, 0.3, 0.43, null], "900 K": [0.36, 0.38, 0.5, null]}, "highest_power_factor_over_relaxation_time_1e10_W_per_m_K2_s": {"300 K": 9.3, "600 K": 29, "900 K": 55}, "doping_at_that_power_factor_per_cm3": {"300 K": 6e+20, "600 K": 6e+20, "900 K": 7e+20}, "seebeck_coefficient_at_that_power_factor_microvolt_per_K": {"300 K": 40, "600 K": 69, "900 K": 93}, "with_a_coefficient_of_at_least_100_microvolt_per_K": {"highest_power_factor_over_relaxation_time_1e10_W_per_m_K2_s": {"300 K": 3.4, "600 K": 16, "900 K": 54}, "doping_at_that_power_factor_per_cm3": {"300 K": 2e+19, "600 K": 1e+20, "900 K": 6e+20}, "seebeck_coefficient_at_that_power_factor_microvolt_per_K": {"300 K": 101, "600 K": 100, "900 K": 101}}, "gap_of_these_bands_eV": 0.47}, "ground_state": {"method": "r²SCAN+rVV10", "program": "dft", "energy_above_hull_meV_per_atom": 61, "magnetic_order": "none"}, "notes_on_the_results": {"notes": ["The bands are r²SCAN's, corrected by a fit to HSE06's own levels at 70 k-points. Near the edges the fit misses a point that is left out of it by about 1 meV, on average.", "The bands have a gap of 0.47 eV, against a gap of 0.32 eV in r²SCAN with spin–orbit coupling.", "Within 0.3 eV of their top, the valence bands have maxima at a point near k = (0.04, 0.5, 0.5) (2 valleys, in one spin–orbit branch), at the zone-boundary point k = (0, 0.5, 0.5) (one valley, in one spin–orbit branch, 0.02 eV lower) and at the zone-boundary point k = (0.5, 0.5, 0) (one valley, 0.10 eV lower). Here k is in the reciprocal axes of the conventional cell. Valleys with a barrier of under 15 meV between them count as one. Where the coupling parts the spins, a valley that is named for a point may lie beside it.", "The undoped crystal's own electrons and holes change the coefficient by 10 μV/K or more up to 10¹⁸ per cm³ at 600 K and up to 10¹⁸ at 900 K, and the second set's often at heavier doping and lower temperature too. Those values hang on the gap, and on giving electrons and holes the same relaxation time.", "A null Seebeck coefficient at one doping is where the Fermi level would lie over 0.5 eV beyond the gap, which wasn't calculated.", "The highest power factor is sought among the dopings of 10¹⁷ to 10²¹ per cm³ that give the coefficient the carriers' own sign, and leave the Fermi level within 0.5 eV of the gap. At 300, 600 and 900 K it is still rising at one of those limits. At 300, 600 and 900 K its coefficient is under 100 μV/K in size, so the carriers' own conduction of heat would leave a poor thermoelectric.", "The remaining notes are on the crystal's structure and ground state.", "In r²SCAN+rVV10, a gap as narrow as this crystal's is often half the real one, or less."]}, "run_times": {"this_property": ["r²SCAN single point, 2 runs (4 atoms): 6 s (90 k-points) and 9 s (350 k-points) on 4 vCPUs (AMD EPYC).", "r²SCAN single point with band energies, 4 runs (4 atoms, 200 k-points): from 8 s (bands at 34 k-points) to 14 s (bands at 206 k-points) on 4 vCPUs (AMD EPYC), summing to 43 s.", "r²SCAN+SOC single point with band energies, 4 runs (4 atoms, 180 k-points): from 12 s (bands at 161 k-points) to 17 s (bands at 133 k-points) on 16 vCPUs (Intel Xeon), summing to 60 s.", "r²SCAN+SOC single point with band energies, 2 runs (4 atoms, 180 k-points): 26 s (bands at 4 k-points) and 34 s (bands at 22 k-points) on 4 vCPUs (Intel Xeon).", "Gaussian-process model of a hybrid's correction to the bands, 3 runs: 2 s each on 4 vCPUs (AMD EPYC), summing to 6 s.", "HSE06+SOC single point with band energies, 2 runs (4 atoms, 64 k-points, light settings): 1.9 min (bands at 28 k-points) and 2.0 min (bands at 20 k-points) on 16 vCPUs (Intel Xeon).", "BoltzTraP2, band interpolation and Boltzmann transport (4 atoms, 6 bands, 439 irreducible k-points): 23 s on 4 vCPUs (AMD EPYC).", "BoltzTraP2, band interpolation and search for valleys (4 atoms, 6 bands, 439 irreducible k-points): 18 s on 4 vCPUs (AMD EPYC).", "Together these used 91 vCPU-minutes."]}}